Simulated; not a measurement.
{"formula": "Sc3CuAl3Ge2", "space_group": "P-62m", "property": "plasma frequency and Fermi velocity", "method": {"name": "r²SCAN", "program": "The DFT code and BoltzTraP2 26.3.1", "known_error": "In our tests on 28 metals, its plasma frequencies missed the measured ones by 13% in the median and were mostly too high, most of all in the magnets Fe and FeSn, at 1.7 and 2.6 times the measured."}, "notes": ["BoltzTraP2 interpolated the bands from 126 irreducible k-points. The sums over the Fermi surface are at 300 K, without spin–orbit coupling. The plasma frequency is Drude's, unscreened. All electrons are taken to have one mean free path λ, which isn't calculated. Correlations that make electrons heavier are left out."], "structure": {"cell": {"a": 6.717, "c": 3.954}, "sites": [["Sc", "3f", 0.4039, 0, 0], ["Cu", "1a", 0, 0, 0], ["Al", "3g", 0.7633, 0, 0.5], ["Ge", "2d", "1/3", "2/3", 0.5]], "relaxed_in": "r²SCAN", "starting_structure": "a calculated one from the Alexandria database"}, "values": {"plasma_frequency_eV": 3.55, "rms_fermi_velocity_1e5_m_per_s": 4.46, "resistivity_times_mean_free_path_1e-16_ohm_m2": 18.0, "lowest_plasma_frequency_eV": 2.9, "highest_plasma_frequency_eV": 3.83, "resistivity_times_mean_free_path_along_best_axis_1e-16_ohm_m2": 15.5, "resistivity_times_mean_free_path_along_worst_axis_1e-16_ohm_m2": 26.3}, "ground_state": {"method": "r²SCAN", "program": "dft", "energy_above_hull_meV_per_atom": 0, "magnetic_order": "none"}, "notes_on_the_results": {"notes": ["The plasma frequency is 3.83 eV in the ab plane and 2.90 along c, with a root mean square of 3.55. On their own k-mesh, these sums have 0.42 states per eV and atom at the Fermi level.", "The resistivity times λ is 15.5 × 10⁻¹⁶ Ω m² in the ab plane and 26.3 along c, with a harmonic mean of 18.0."]}, "run_times": {"this_property": ["r²SCAN single point with band energies, 2 runs (9 atoms, 360 k-points): 18 s (bands at 56 k-points) and 30 s (bands at 126 k-points) on 4 vCPUs (AMD EPYC).", "r²SCAN single point with band energies (9 atoms, 360 k-points, bands at 320 k-points): 25 s on 16 vCPUs (AMD EPYC).", "BoltzTraP2, band interpolation and Boltzmann transport, 2 runs (9 atoms, 4 bands): 3 s (126 irreducible k-points) and 4 s (56 irreducible k-points) on 4 vCPUs (Intel Xeon).", "Together these used 10 vCPU-minutes."]}}